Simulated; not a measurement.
{"formula": "Tl2VCl6", "space_group": "I4/mmm", "property": "relaxed structure and formation energy", "method": {"name": "r²SCAN+U+rVV10 (U = 1 eV on V)", "program": "dft", "known_error": "On oxides and halides with a U in our tests, it missed measured formation enthalpies by 0.03 eV per atom and volumes by 2% on average. Its competing phases and elements may have used any of our builds. Put on one zero, their energies agreed within 0.13 meV per atom in nine of ten, but about one magnetic run in fifty ended in another state."}, "notes": ["The hull is built from a list of measured and predicted phases of these elements, in the same method. Most of those were relaxed by a learned potential and then loosely by DFT, which in a few left the potential's cell as it was.", "The energies of the metals with a U, and of O₂, F₂ and Cl₂, each have a shift that is fitted to measured formation enthalpies.", "A label such as Cl1 counts that element's sites, in the structure's order.", "The formation energy is relative to hcp Tl, V's fitted energy and Cl₂'s fitted energy.", "In our tests on five chlorides and bromides, the gap in r²SCAN with a U was up to 1.5 eV too narrow.", "r²SCAN+U+rVV10 can choose the wrong magnetic order, or give one to a crystal that really has none.", "A U can give moments to a compound with one d electron that really has none, as it does the metal SrVO₃, and VO₂, whose ions really pair."], "caution": "Some of these results are doubtful; see the notes after them.", "structure": {"cell": {"a": 6.87, "c": 9.522}, "sites": [["Tl", "4d", 0, 0.5, 0.25], ["V", "2a", 0, 0, 0], ["Cl", "4e", 0, 0, 0.2412], ["Cl", "8h", 0.2387, 0.2387, 0]], "relaxed_in": "r²SCAN+U+rVV10 (U = 1 eV on V)", "before_relaxation": {"source": "a calculated one from the Alexandria database", "space_group": "P2_1/c", "cell": {"a": 7.102, "b": 7.186, "c": 12.175, "beta": 125.3}, "sites": [["Tl", "4e", 0.261, 0.0469, 0.753], ["V", "2a", 0, 0, 0], ["Cl", "4e", 0.1812, 0.0039, 0.2314], ["Cl", "4e", 0.2199, 0.7429, 0.0235], ["Cl", "4e", 0.2838, 0.1977, 0.0264]]}}, "values": {"formation_energy_eV_per_atom": -1.279, "energy_above_hull_meV_per_atom": 0, "band_gap_eV": 0.8, "density_g_per_cm3": 4.97, "volume_Å3_per_atom": 24.96, "magnetic_order": "ferromagnetic", "kind_of_order_is_decided_in_this_method": false, "net_moment_μB_per_formula_unit": 1.0, "dimensions_of_bonding": 3, "is_polar": false, "nearest_neighbours_Å": {"V–Cl": 2.3, "Tl–Cl": 3.4}, "neighbours": {"Tl": "12 Cl (8 at 3.40 and 4 at 3.44 Å) [TlCl₁₂ cuboctahedron]", "V": "6 Cl (2 at 2.30 and 4 at 2.32 Å) [VCl₆ octahedron]", "Cl1": "1 V at 2.30 Å and 4 Tl at 3.44 Å", "Cl2": "1 V at 2.32 Å and 4 Tl at 3.40 Å"}, "lowest_mixture_of_other_formulas": [{"formula": "Tl3V2Cl9", "space_group": "P6_3/mmc", "share_of_atoms": 0.778, "formation_energy_eV_per_atom": -1.391, "structure_is_by_analogy": true}, {"formula": "TlCl3", "space_group": "C2/m", "share_of_atoms": 0.222, "formation_energy_eV_per_atom": -0.855, "structure_is_from": "the Materials Project"}], "energy_above_that_mixture_meV_per_atom": -7}, "notes_on_the_results": {"notes": ["DFT reaches this structure both by itself and after a learned potential has taken the relaxation's first steps. No distortion of lower symmetry was looked for, except any that an order of spins or orbitals brings, so the crystal may be unstable against one.", "The crystal's relaxation began in space group P2_1/c with 18 atoms in the primitive cell, and ended within 0.03 Å of the higher symmetry of space group I4/mmm.", "Through its 12 Cl, Tl shares faces with 6 Tl and 4 V, and corners with 12 Tl. Through its 6 Cl, V shares faces with 8 Tl.", "No other structure of this formula was found to lie lower.", "The magnetic order is undecided, since the lowest states are too close to rank with confidence.", "The gap depends on the order: in r²SCAN+U+rVV10 and on the same k-points, another state, with opposed spins and no net moment, has a gap that is 0.19 eV wider.", "Occupations of the d shells' natural orbitals, out of 1 for each spin, with U = 1 eV on V: V, majority 0.99, 0.42, 0.39, 0.22, 0.21 and minority 0.35, 0.34, 0.16 × 2, 0.11.", "The electrons with a U may settle in several states, and this is the lowest that a search found in this cell.", "Whether the band gap is direct is left open, since the calculated cell, of 18 atoms, is nearly 2 copies of a smaller one, whose bands it folds together. The calculation leaves out spin–orbit coupling, which may narrow or close its gap. In our tests on 202 insulators with thallium, it took 0.15 eV off the gap in the median, and up to 1.0.", "A further run with spin–orbit coupling isn't counted, since we couldn't show that it has the same state of the electrons.", "The bands are those of the cell of 18 atoms that gives the energy. It is made of copies or near copies of a smaller one, of 9 atoms, but a fresh run in that ended 0.8 meV per atom higher, with a gap of 0.71 eV on its own k-mesh. Such a difference can come from another state of the electrons, from a slight distortion that is lost, or from the k-mesh.", "A further start on the same structure and k-points, with the DFT code's light search for a lower state, ended at the same energy, as far as two builds can be compared. That search tries few states, and is no full test of this one's stability, so there may be a lower one, with other bands."]}, "run_times": {"relaxation_and_ground_state": ["The learned potential PET-OMat, first guess at the structure, which DFT may not use (18 atoms): 9 s on 4 vCPUs (AMD EPYC).", "r²SCAN+U+rVV10 single point, 14 runs (spin-polarised): from 10 s (18 atoms, 36 k-points, light settings) to 1.8 min (18 atoms, 24 k-points) on 16 vCPUs (Intel Xeon), summing to 7.7 min.", "r²SCAN+U+rVV10 single point, 3 runs (18 atoms, light settings): from 22 s to 26 s (both of those: 12 k-points, spin-polarised) on 4 vCPUs (Intel Xeon), summing to 73 s.", "r²SCAN+U+rVV10 search for the lowest filling of the orbitals, 3 runs (18 atoms, spin-polarised, light settings): from 77 s (8 k-points) to 11 min (6 k-points) on 4 vCPUs (Intel Xeon), summing to 22 min.", "r²SCAN+U+rVV10 relaxation, 11 runs (spin-polarised): from 29 s (18 atoms, 36 k-points, 2 steps) to 5.3 min (36 atoms, 24 k-points, 9 steps) on 16 vCPUs (Intel Xeon), summing to 24 min.", "r²SCAN+U+rVV10 single point with band energies, 3 runs (18 atoms, 96 k-points, spin-polarised): from 36 s (bands at 15 k-points) to 89 s (bands at 103 k-points) on 16 vCPUs (Intel Xeon), summing to 2.9 min.", "r²SCAN+U+rVV10 single point with band energies (9 atoms, 60 k-points, bands at 15 k-points, spin-polarised): 20 s on 16 vCPUs (Intel Xeon).", "r²SCAN+U+rVV10+SOC single point with band energies (9 atoms, 60 k-points, bands at 15 k-points): 45 s on 16 vCPUs (Intel Xeon).", "r²SCAN+U+rVV10 single point with a light search for a lower state (18 atoms, 96 k-points, spin-polarised): 96 s on 16 vCPUs (Intel Xeon).", "Together these used 12 vCPU-hours."]}}